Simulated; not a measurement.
{"property": "binding of a point defect to a dislocation", "host": "CdTe", "host_structure": "zinc-blende", "dislocation": "perfect screw dislocation", "burgers_vector": "1/2⟨110⟩, 4.64 Å long", "line": "⟨110⟩", "form": "shuffle set, in the middle of a six-membered ring (rings as seen along the line)", "defect": "interstitial Na", "series": ["Interstitials at the perfect screw dislocation (shuffle set) in CdTe, by defect", "Interstitial Na at the dislocations of CdTe, by dislocation"], "definition": "The defect's energy in the perfect crystal less that at its best place found at the core, each over the same cell without it, so that a positive value means attraction. The defect is defined by the atoms added and removed, and may take any shape. The main value has the Fermi level at the middle of each method's own gap, and on each side the charge that HSE06 makes stable there, among those found. The cores' own bands keep their filling.", "cell": "A periodic cell of 576 atoms, 18.5 Å long along the line, has two straight dislocations of opposite sign. Each lies 23 Å from the nearest other, and the cell was strained to cancel its mean stress, except along the line. They were begun undissociated, and the cell is too small for widely split partials. One dislocation takes the defect.", "method": "Plane-wave PAW DFT in our DFT code, at 0 K, with no vibrations or spin–orbit coupling. Every run has a cutoff of 330 eV (the middle of its fade, and below the program's default for many elements), with our DFT code's larger frozen core for Cd and Te, and Gaussian smearing of 0.01 eV. r²SCAN relaxed the structures, at its own lattice. The values in HSE06 and a dielectric-dependent r²SCAN hybrid (13.3% exact exchange, which is 1/ε∞ in r²SCAN) are single points on those. Each supercell's energy follows our DFT code's search for lower electronic states, magnetic ones included. The reference is a perfect supercell of 576 atoms with the same length along the line. Forces are under 0.02 eV/Å, at the k-point (¼, ¼, ¼). Charged cells have Kumagai and Oba's correction, with r²SCAN's static permittivity (a mean of 10.7), and the two cells are aligned by the potential at the atoms farthest from the cores. A charge counts only where our own test finds its carriers bound to the defect, and not spread through the cell or along a core. A carrier that only a hybrid's own relaxation would trap is missed.", "search": "At the core the learned potential PET-MAD made 96 relaxations, from unlike hollows and other places and from random leaps. At each charge of the main search another learned potential relaxed 76 starts. In 104 more in all, the interstitial had changed places with a near atom. DFT relaxed 23 structures: the lowest of those, and at other charges its own lowest, and some for their likeness to the crystal's best. The perfect crystal was searched likewise, with 6 in DFT.", "known_errors": "This kind of calculation missed its small check against measurements. In Si, r²SCAN binds neutral O 44% and neutral B 90% more strongly than measured, and neutral Au 53% more weakly, though measurements average over sites. A weaker check of sites, mostly against images of nitride alloys, passed with 9 of 10: in eight cases in GaN, AlN and diamond (four from one experiment) r²SCAN puts the solute on the observed side of the core, as its size alone would, and in GaN it picks the dislocation that gathers more Al, but not the one that gathers more Mg. Binding energies in other hosts, and the charge levels, are unchecked. In 15 repeats, a cell with 1.8 times the atoms changed r²SCAN's binding by 0.025 eV (3%) on average, and by up to 0.08 eV (20%) for a charged dopant in GaAs. In 5, a longer line changed it by 0.016 eV (1%) on average. In 29 random cases, two searches from different seeds, one twice as wide and neither with exchanges of atoms, gave main values within 0.05 eV in 25. For a vacancy and an interstitial in SiC they differed by 0.6 and 0.7 eV (19 and 66%). In 6 cases the energy at some charge differed by over 0.1 eV, so the other charges and the levels are less sure. On 67 bindings in 14 semiconductors, r²SCAN in VASP differed by 0.024 eV (2%) on average, and at most by 0.18 eV (43%), for Cu in InP. That leaves out five in which VASP ended in another spin state, and those in which it gave no value. In 58 tests of r²SCAN, PBEsol and RPBE on small cells, these settings gave forces within 0.5% of those at 600 eV with the default cores.", "doubts": ["Some of these results are doubtful; see the notes after them."], "charge": {"at_the_core": 1, "in_the_perfect_crystal": 1}, "binding_energy_eV": {"r²SCAN": 0.18, "HSE06": 0.27, "dielectric-dependent r²SCAN hybrid": 0.26}, "agreement": "All find attraction. They span 0.09 eV, or 38% of their mean size.", "by_charge": {"+3": {"r²SCAN at the core": "4 Te + 4 Cd at 2.99–3.48 Å, 0.0 μB", "r²SCAN in the perfect crystal": "leaves holes in a band"}, "+2": {"r²SCAN at the core": "4 Te + 4 Cd at 2.97–3.51 Å, 1.0 μB", "r²SCAN in the perfect crystal": "not calculated"}, "+1": {"r²SCAN at the core": "4 Te + 3 Cd at 2.98–3.38 Å, 0.0 μB", "r²SCAN in the perfect crystal": "4 Cd + 6 Te at 3.07–3.25 Å, 0.0 μB", "binding_eV": {"r²SCAN": 0.18, "HSE06": 0.27}}, "0": {"r²SCAN at the core": "leaves electrons in a band", "r²SCAN in the perfect crystal": "leaves electrons in a band"}, "−1": {"r²SCAN at the core": "leaves electrons in a band", "r²SCAN in the perfect crystal": "leaves electrons in a band"}}, "charge_levels": {"about": "Transitions between the charges that count, in eV above the perfect crystal's valence edge, so with no shallow, hydrogen-like ones. HSE06 has only the charges that r²SCAN makes stable, or nearly so, in or near its gap, at the core or in the crystal. The core's are given only within the window in which the clean core stays neutral, as judged by the clean array's bands and by opening a bond to trap two carriers. Here it's narrowed by a deeper trap, which separate runs found by relaxing a guest's charged form without the guest.", "r²SCAN": {"crystal's_gap": 1.17, "in_the_perfect_crystal": "none found", "window": [0.12, 1.07], "at_the_core": "none found", "binding_eV_with_the_Fermi_level_at_the_window's_ends": [0.18, 0.18]}, "HSE06": {"crystal's_gap": 1.52, "in_the_perfect_crystal": "none found", "window": [0.25, 1.41], "at_the_core": {"+3/+1": 0.48}, "binding_eV_with_the_Fermi_level_at_the_window's_ends": [0.73, 0.27]}}, "by_place": {"about": "r²SCAN's binding at each unlike place that it relaxed, with the charge +1 there and in the perfect crystal.", "columns": ["x from the core's middle (Å)", "y", "the clean site's volume (% over the crystal's)", "nearest atoms", "binding (eV)"], "rows": [[3.0, -0.1, -1.4, "4 Te + 3 Cd at 2.98–3.38 Å", 0.18], [3.3, -0.2, -1.4, "4 Te + 4 Cd at 3.00–3.48 Å", 0.16], [-1.2, 0.8, -0.7, "4 Te + 2 Cd at 3.00–3.50 Å", 0.16], [7.4, -0.3, -0.5, "5 Te + 4 Cd at 2.98–3.72 Å", 0.11], [-2.5, -3.3, -0.1, "6 Te + 4 Cd at 3.05–3.73 Å", 0.07], [5.5, -3.8, -0.5, "4 Cd + 6 Te at 3.06–3.42 Å", 0.0], [2.8, -7.6, -0.1, "4 Cd + 6 Te at 3.05–3.37 Å", -0.02], [3.7, -2.6, -1.5, "4 Te + 3 Cd at 2.90–3.53 Å", -0.03], [1.3, -0.8, -1.7, "4 Te at 3.02–3.21 Å", -0.48]]}, "structures_in_r²SCAN": {"about": "Of the main states. Atoms are given in Å from the guest, with z along the line, and at the core y normal to {111}. The crystal's nearest neighbours are 2.84 Å apart. An interstitial's clean site is the six nearest atoms of the clean cell. A Löwdin charge depends on its basis, and suits only a comparison of the two places.", "clean_core": {"period_ang": 4.64, "in_9.27_ang_of_line": {"rings_of_3_4_5_or_7_atoms": {}, "atoms_without_their_four_usual_neighbours": {}}, "shortest_and_longest_bonds_ang": {"Cd–Te": [2.8, 3.01]}, "least_and_greatest_bond_angle_deg": [89, 134]}, "at_the_core": {"ang_from_the_core's_middle": 3.0, "clean_site's_Voronoi_volume_percent_over_the_crystal's": -1.4, "electron's_potential_energy_at_the_clean_site_over_the_far_atoms'_eV": -0.01, "nearest_atoms": "4 Te + 3 Cd at 2.98–3.38 Å", "host_atoms_that_moved_over_0.3_bonds": 3, "Lowdin_charge_e": 0.59, "moment_added_to_the_cell_muB": 0.0, "charge_correction_eV": 0.05, "atoms": ["Na 0.00 0.00 0.00", "Te -0.16 -1.93 -2.26", "Te -0.13 -1.77 2.60", "Te 2.23 1.91 -1.19", "Te -1.87 2.02 1.58", "Cd -2.71 -0.79 1.55", "Cd 2.48 -0.95 -2.06", "Cd 0.91 3.01 1.23", "Cd 2.55 -0.81 2.77", "Te -1.79 1.83 -3.20", "Te 3.78 -1.76 0.36", "Te -3.78 -1.64 -0.90", "Cd -3.14 2.89 -0.80", "Te 2.28 1.97 3.44", "Cd 0.86 2.88 -3.48", "Cd -1.59 -0.85 -4.43", "Cd -0.11 -4.58 2.14"]}, "in_the_perfect_crystal": {"nearest_atoms": "4 Cd + 6 Te at 3.07–3.25 Å", "host_atoms_that_moved_over_0.3_bonds": 0, "Lowdin_charge_e": 0.57, "moment_added_to_the_cell_muB": 0.0, "charge_correction_eV": 0.06, "atoms": ["Na 0.00 0.00 0.00", "Cd 1.45 -1.03 2.51", "Cd -2.90 -1.03 0.00", "Cd 1.45 -1.03 -2.51", "Cd 0.00 3.08 0.00", "Te -2.65 1.87 0.00", "Te -1.32 -1.88 2.29", "Te 1.33 1.87 2.29", "Te -1.32 -1.88 -2.30", "Te 1.33 1.87 -2.30", "Te 2.65 -1.87 0.00"]}}, "notes_on_the_results": {"doubts": ["Atoms over two bonds from the defect moved by up to 1.1 Å, so the core has shifted or been rebuilt, and the value holds for one defect in each 19 Å of line."]}, "run_times": ["r²SCAN relaxation of the host alone in the dipole's cell, with a search for lower electronic states, in our DFT code (576 atoms): 68 s on one H100.", "a search of a defect's sites and shapes, with the learned potential PET-MAD, 2 runs (576 atoms): 139 to 463 s each on 16 vCPUs (AMD EPYC, Intel Xeon).", "r²SCAN relaxation of the defect in the dipole's cell, with a search for lower electronic states, in our DFT code, 23 runs (577 atoms): 70 to 150 s each on one H100.", "relaxations with a learned potential, and not DFT, 12 runs (577 atoms): 4 to 23 s each on one shared H100.", "r²SCAN relaxation of the host after the guest has left, in the dipole's cell, with a search for lower electronic states, in our DFT code, 6 runs (576 atoms): 77 to 114 s each on one H100.", "HSE06 single point of the defect in the dipole's cell, with a search for lower electronic states, in our DFT code, 4 runs (577 atoms): 163 to 178 s each on one H100.", "HSE06 single point of the host alone in the dipole's cell, with a search for lower electronic states, in our DFT code (576 atoms): 155 s on one H100.", "r²SCAN relaxation of carriers that the clean core traps, in the dipole's cell, with a search for lower electronic states, in our DFT code (576 atoms): 76 s on one H100.", "r²SCAN relaxation of carriers that the clean core traps, in the dipole's cell, with a search for lower electronic states, in our DFT code (576 atoms): 81 s on one H200.", "dielectric-dependent r²SCAN hybrid single point of the defect in the dipole's cell, with a search for lower electronic states, in our DFT code (577 atoms): 230 s on one H100.", "dielectric-dependent r²SCAN hybrid single point of the host alone in the dipole's cell, with a search for lower electronic states, in our DFT code (576 atoms): 225 s on one H100.", "r²SCAN relaxation of the host alone in the perfect supercell, with a search for lower electronic states, in our DFT code (576 atoms): 61 s on one H100.", "r²SCAN relaxation of the defect in the perfect supercell, with a search for lower electronic states, in our DFT code, 6 runs (577 atoms): 67 to 79 s each on one H100.", "HSE06 single point of the defect in the perfect supercell, with a search for lower electronic states, in our DFT code (577 atoms): 163 s on one H100.", "HSE06 single point of the host alone in the perfect supercell, with a search for lower electronic states, in our DFT code (576 atoms): 135 s on one H200.", "dielectric-dependent r²SCAN hybrid single point of the defect in the perfect supercell, with a search for lower electronic states, in our DFT code (577 atoms): 231 s on one H100.", "dielectric-dependent r²SCAN hybrid single point of the host alone in the perfect supercell, with a search for lower electronic states, in our DFT code (576 atoms): 201 s on one H200."]}